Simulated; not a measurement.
{"step": "Mo(CO)2* → Mo(CO)* + CO*", "face": "Mo(111)", "about": "Part of a network of reactions for the thermal atomic layer deposition of Mo on itself. The slab was cut from the crystal at rev-vdW-DF2's lattice (a = 3.149 Å), and is 9.7 Å thick, with its lowest 50% of atoms held. In rev-vdW-DF2 its surface energy is 8% above that of the lowest face that was tried, (110). In rev-vdW-DF2's tests of this slab with Cl, CO and an adatom, a finer k-mesh than the energies' moved an energy of adsorption by up to 0.03 eV (1.5%), a wider cell (where the site was the same) by 0.010 eV (0.6%), and more held layers by 0.06 eV (3.7%), where the percentages are of those energies' mean size.", "method": "Plane-wave PAW DFT in our DFT code. rev-vdW-DF2 made the structures and vibrations, from starts that learned potentials proposed, and r²SCAN+rVV10, optB88-vdW and RPBE are single points on those structures. optB88-vdW is close kin to rev-vdW-DF2, so their agreement shows little, and RPBE has no dispersion, so it binds large fragments too weakly. A star marks what is adsorbed. Each fragment is alone in its cell on a clean face, where a film that grows is crowded and rough. Energies are electronic, with no zero-point energy unless they say so. The slab is Mo84, with its lowest 42 atoms held, in a cell of 1.20 nm² by 25 Å, with a dipole correction. Its k-mesh is 2×2 shifted for structures and 3×3 shifted for energies, which are extrapolated from a Gaussian smearing of 0.2 eV. Each energy had a search for lower electronic states. rev-vdW-DF2's also tested for a magnet, and the other methods have spin only where it found one. Wavenumbers are with the slab held still, so by the reduced mass the stretch of a bond to one of its atoms is too low, by up to about half where that atom is much the lighter. Reactants and products are each at their lowest found, and apart, from runs that aren't among those timed here. Atoms count as bonded within 1.22 times the sum of their covalent radii plus 0.1 Å, and hollows of different stacking aren't told apart.", "search": "The learned potential PET-MAD began 18 scans and 40 guesses with the bonds half made, and refined the lowest, which it also tried at 24 other places. Another learned potential climbed from 32 copies of the lowest tops. DFT tried 5 of the lowest paths, and a lower one may exist. Moves between sites and conformers are taken to be faster than the step. One calculator jumped between all these structures, which is the likely cause of any warning on its trajectory's energy.", "known_errors": ["Against 15 barriers of small molecules on Ru, Rh, Ir and NiAl, derived from measurements (three are those of functionals that match molecular beams, one of them RPBE), the mean absolute error was 0.41 eV (46% of the mean size) in rev-vdW-DF2, 0.50 (55%) in r²SCAN+rVV10, 0.35 (39%) in optB88-vdW and 0.16 (18%) in RPBE. On average rev-vdW-DF2 put the 7 from the gas 0.56 eV (77%) too low, the 5 splittings on the surface 0.29 eV (31%) too low and the 3 recombinations 0.28 eV (22%) too high. In rev-vdW-DF2, 29 differences between them of over 0.2 eV (0.87 on average) were 58% off, and 86% had the right sign. So rev-vdW-DF2 missed our pass mark (0.2 eV and 25%, with differences under 50% off and 85% right in sign). RPBE met it. Trends between faces are barely tested. No measured case had a halogen, a precursor or a large ligand, or was on Mo or a silicide.", "In all 26 whole reactions that were checked against tabulated enthalpies (of metal halides, carbonyls and RuO₄), all four methods put the way from the gaseous precursor to the film too far uphill, by a mean 1.6 to 1.9 eV a molecule (47% to 57% of the mean size). Their spread doesn't show this error, and how it's shared among the steps is unknown.", "A random 162 steps were searched again on PET-MAD alone, about three times as hard and from another seed. In rev-vdW-DF2 its top was over 0.1 eV lower (about 14% of a typical barrier) in 24, and that much higher in 11. Only 10 of the lower ones were converged saddles that lead to the products, and those were at most 0.5 eV lower.", "As a test of the program alone, VASP made r²SCAN+rVV10 single points on the same structures for 1099 steps of smaller fragments without spin. Its barriers differed from our DFT code's by a mean 0.004 eV (0.6% of their mean size), and by at most 0.03."], "outcome": "The top is a saddle that was converged on DFT's forces, with a negative curvature along its mode. DFT relaxations from its two sides gave the structures before and after it. Those could stop at 0.05 eV/Å, so either may be a shelf and no true minimum.", "top_above_the_reactants_eV": {"rev-vdW-DF2": 0.39, "r²SCAN+rVV10": 0.34, "optB88-vdW": 0.36, "RPBE": 0.28, "range": "0.11 eV, 32% of their mean size (0.05 eV without RPBE)"}, "reaction_energy_eV": {"rev-vdW-DF2": 0.11, "r²SCAN+rVV10": 0.08, "optB88-vdW": 0.12, "RPBE": 0.05, "range": "0.07 eV, of values near zero (0.04 eV without RPBE)", "signs": "agree"}, "rates": {"about": "By transition-state theory, at kT/h over the highest in free energy of the top and the two sides, with no tunnelling, diffusion or count of equivalent paths. Where two fragments meet, a constant is per site, and is to be multiplied by both coverages. The adsorbate's atoms vibrate harmonically on a rigid slab, with imaginary modes and those under 50 cm⁻¹ raised to that, which understates the entropy of what is loosely bound.", "°C": [200, 300, 400], "forward": {"rev-vdW-DF2_zero_point_change_to_the_top_eV": -0.02, "rev-vdW-DF2_prefactor_over_the_top_at_300_°C_per_s": "2.5e+13", "log10_rate_constant_per_s": {"rev-vdW-DF2": [9.4, 10.2, 10.7], "r²SCAN+rVV10": [9.9, 10.6, 11.0], "optB88-vdW": [9.7, 10.4, 10.9], "RPBE": [10.5, 11.1, 11.5], "range": [1.1, 0.9, 0.8], "range_without_RPBE": [0.5, 0.4, 0.3]}}, "backward": {"rev-vdW-DF2_zero_point_change_to_the_top_eV": 0.01, "rev-vdW-DF2_prefactor_over_the_top_at_300_°C_per_s": "4.6e+12", "log10_rate_constant_per_s": {"rev-vdW-DF2": [9.6, 10.1, 10.5], "r²SCAN+rVV10": [9.7, 10.3, 10.6], "optB88-vdW": [10.0, 10.5, 10.8], "RPBE": [10.1, 10.6, 10.9], "range": [0.5, 0.5, 0.4], "range_without_RPBE": [0.4, 0.4, 0.3]}}}, "in_rev-vdW-DF2": {"apart": {"Mo(CO)2*": "Mo to 4 Mo; C to 2 Mo; O to 1 Mo (×2); C to 4 Mo", "Mo(CO)*": "Mo to 7 Mo; C to 1 Mo; O to 2 Mo", "CO*": "C to 4 Mo; O to 1 Mo"}, "along_the_path": {"before": {"eV_against_the_top_on_the_structures_mesh": -0.32, "parting_Mo1–C4_Å": 2.25, "bonded": "Mo to 7 Mo; C to 2 Mo (×2); O to 2 Mo; O to 1 Mo"}, "top": {"eV_against_the_top_on_the_structures_mesh": 0.0, "parting_Mo1–C4_Å": 3.41, "bonded": "Mo to 7 Mo; C to 1 Mo; O to 2 Mo; C to 3 Mo; O to 1 Mo"}, "after": {"eV_against_the_top_on_the_structures_mesh": -0.15, "parting_Mo1–C4_Å": 3.9, "bonded": "Mo to 7 Mo; C to 1 Mo; O to 2 Mo; C to 4 Mo; O to 1 Mo"}}, "at_the_top": {"bonds_to_the_slab_Å": {"Mo1–Mo(s)": [2.5, 2.66, 2.69, 2.9, 3.0, 3.13, 3.14], "C2–Mo(s)": [2.25], "O3–Mo(s)": [2.31, 2.4], "C4–Mo(s)": [2.03, 2.26, 2.53], "O5–Mo(s)": [2.37]}, "own_bonds_Å": {"Mo1–C2": 1.96, "C2–O3": 1.26, "C4–O5": 1.23}, "bader_charge_e": -1.61, "bader_charges_e": {"Mo1": 0.32, "C2": 0.13, "O3": -1.17, "C4": 0.24, "O5": -1.12}, "work_function_eV": {"clean": 4.27, "with_it": 4.51}, "d_band_centre_of_the_bonded_atoms_when_clean_eV": -0.15, "largest_move_of_a_slab_atom_Å": 0.2, "wavenumbers_cm-1": "47 91 110 128 143 192 198 256 299 365 406 407 506 1341 1528", "structure_Å": "Mo1 0.00 0.00 0.95; C2 0.62 -1.78 1.49; O3 1.02 -2.98 1.56; C4 1.11 3.22 0.95; O5 0.41 3.63 1.88; Mo(s) -0.07 0.22 -1.53; Mo(s) -2.60 0.71 -0.65; Mo(s) 1.67 2.11 -0.64; Mo(s) 0.78 -2.25 -0.71; Mo(s) -1.81 -1.74 0.07; Mo(s) -0.95 2.73 0.16; Mo(s) 2.53 -0.27 0.08; Mo(s) 1.61 -4.64 0.07; Mo(s) 3.30 4.10 0.05"}}, "doubts": ["Some of these results are doubtful; see the notes after them."], "notes_on_the_results": {"doubts": ["On a rigid slab the saddle has no imaginary mode, so its lowest one is left out of the rates."]}, "run_times": ["a search for a fragment's poses with the learned potential PET-MAD (89 atoms): 816 s on 16 vCPUs (AMD EPYC).", "a search for a step's saddles with the learned potential PET-MAD (89 atoms): 870 s on 16 vCPUs (Intel Xeon).", "rev-vdW-DF2 search for a saddle and its ends in our DFT code, with the learned potential PET-MAD choosing the steps, 2 runs (89 atoms): 807 to 4,253 s each on 16 vCPUs (Intel Xeon).", "rev-vdW-DF2 relaxation of a slab in our DFT code (84 atoms): 71 s on 16 vCPUs (Intel Xeon).", "rev-vdW-DF2 single point on a slab in our DFT code, with a search for lower electronic states, 3 runs (84 to 89 atoms): 55 to 929 s each on 16 vCPUs (AMD EPYC, Intel Xeon).", "r²SCAN+rVV10 single point on a slab in our DFT code, with a search for lower electronic states, 2 runs (84 to 89 atoms): 183 to 767 s each on 16 vCPUs (AMD EPYC, Intel Xeon).", "optB88-vdW single point on a slab in our DFT code, with a search for lower electronic states, 2 runs (84 to 89 atoms): 81 to 297 s each on 16 vCPUs (Intel Xeon).", "RPBE single point on a slab in our DFT code, with a search for lower electronic states, 2 runs (84 to 89 atoms): 57 to 168 s each on 16 vCPUs (AMD EPYC, Intel Xeon).", "searches for saddles and their ends with a learned potential, and not DFT (89 atoms): 43 s on one shared H100.", "rev-vdW-DF2 force constants of an adsorbate by finite differences in our DFT code (89 atoms): 682 s on 16 vCPUs (AMD EPYC)."]}